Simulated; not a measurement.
{"formula": "GdRuSi", "space_group": "P4/nmm", "property": "plasma frequency and Fermi velocity", "method": {"name": "r²SCAN", "program": "The DFT code and BoltzTraP2 26.3.1", "known_error": "In our tests on 28 metals, its plasma frequencies missed the measured ones by 13% in the median and were mostly too high, most of all in the magnets Fe and FeSn, at 1.7 and 2.6 times the measured."}, "notes": ["BoltzTraP2 interpolated the bands from 168 irreducible k-points. The sums over the Fermi surface are at 300 K, without spin–orbit coupling. The plasma frequency is Drude's, unscreened. All electrons are taken to have one mean free path λ, which isn't calculated. Correlations that make electrons heavier are left out.", "These are the figures of the magnetic order that is given, and can change much with that order.", "The remaining notes are on the crystal's structure and ground state.", "r²SCAN can choose the wrong magnetic order in a metal."], "caution": "The crystal's structure or ground state is in some doubt; see the notes after the results.", "values": {"plasma_frequency_eV": 3.41, "rms_fermi_velocity_1e5_m_per_s": 4.26, "resistivity_times_mean_free_path_1e-16_ohm_m2": 19.4, "lowest_plasma_frequency_eV": 3.12, "highest_plasma_frequency_eV": 3.55, "resistivity_times_mean_free_path_along_best_axis_1e-16_ohm_m2": 17.7, "resistivity_times_mean_free_path_along_worst_axis_1e-16_ohm_m2": 24.0, "spin_polarisation_of_current_percent": 55}, "structure": {"origin_choice": 2, "cell": {"a": 4.185, "c": 6.72}, "sites": [["Gd", "2c", 0.25, 0.25, 0.3225], ["Ru", "2a", 0.75, 0.25, 0], ["Si", "2c", 0.25, 0.25, 0.8212]], "relaxed_in": "r²SCAN", "starting_structure": "a measured one from the Crystallography Open Database"}, "ground_state": {"method": "r²SCAN", "program": "dft", "energy_above_hull_meV_per_atom": 0, "magnetic_order": "ferromagnetic"}, "notes_on_the_results": {"notes": ["The plasma frequency is 3.55 eV in the ab plane and 3.12 along c, with a root mean square of 3.41.", "The resistivity times λ is 17.7 × 10⁻¹⁶ Ω m² in the ab plane and 24.0 along c, with a harmonic mean of 19.4.", "The mean plasma frequency is 3.00 eV for the majority spin and 1.62 eV for the minority spin, which add in squares. In these sums the two spins have 0.23 and 0.25 states per eV and atom, with root-mean-square velocities of 5.37 and 2.82 × 10⁵ m/s. With one relaxation time, the current's spin polarisation is 55%, in favour of the majority spin.", "The remaining notes are on the crystal's structure and ground state.", "Learned potentials relaxed some other structures of this formula and put them higher, and DFT didn't calculate them, so one may still be lower."]}, "run_times": {"this_property": ["r²SCAN single point with band energies, 3 runs (6 atoms, 784 k-points, spin-polarised): from 8 s (bands at 75 k-points) to 15 s (bands at 320 k-points) on 16 vCPUs (AMD EPYC), summing to 34 s.", "BoltzTraP2, band interpolation and Boltzmann transport, 2 runs (6 atoms, 11 bands): 4 s (75 irreducible k-points) and 6 s (168 irreducible k-points) on 4 vCPUs (AMD EPYC).", "Together these used 9.7 vCPU-minutes."]}}